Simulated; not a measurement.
{"formula": "LaTeS", "space_group": "P4/nmm", "property": "Bader charges", "method": {"name": "r²SCAN+rVV10, with Bader's analysis of the density", "program": "our DFT code", "known_error": "In our tests on over 100 crystals, our DFT code's and VASP's mean charges of an element differed by 0.01 e in the median, and by about 0.3 e at most, in perchlorates, where our DFT code's match a calculation with all the electrons."}, "notes": ["A Bader charge is not an oxidation state: in a salt it's usually smaller, and in an alloy it also counts how the atoms share the space.", "Our own script averages the atoms' charges, and gives any maximum of the density on a bond between two like atoms of a non-metal or metalloid to those atoms.", "Electrons between the atoms, as in an electride, count as an atom's unless the density has a maximum there.", "The values leave out spin–orbit coupling."], "structure": {"origin_choice": 2, "cell": {"a": 4.333, "c": 8.63}, "sites": [["La", "2c", 0.25, 0.25, 0.3023], ["Te", "2a", 0.75, 0.25, 0], ["S", "2c", 0.25, 0.25, 0.6334]], "relaxed_in": "r²SCAN+rVV10", "starting_structure": "a calculated one from the Alexandria database"}, "values": {"mean_charges_e": {"La": 1.83, "Te": -0.5, "S": -1.33}, "mean_basin_volumes_Å3": {"La": 21.6, "Te": 29.8, "S": 29.6}}, "ground_state": {"method": "r²SCAN+rVV10", "program": "our DFT code", "energy_above_hull_meV_per_atom": 64, "magnetic_order": "none"}, "run_times": {"this_property": ["Our DFT code, r²SCAN+rVV10 single point with Bader charges (6 atoms, 512 k-points): 20 s on 4 vCPUs (Intel Xeon)."]}}